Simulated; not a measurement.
{"formula": "In(SeO3)F", "space_group": "P2_1/m", "property": "band gap under pressure", "method": {"name": "r²SCAN, from cells of slightly less and more volume with the shape and atoms relaxed, at 0 K", "program": "dft", "known_error": "In our tests of r²SCAN on nine mostly stiff crystals without moments, the gap's dE/d ln V was on average 1.0 eV from the measured one and its dE/dP 7 meV per GPa, though a soft crystal's error per GPa can be many times that."}, "notes": ["The remaining notes are on the crystal's structure and ground state.", "The gap in r²SCAN is typically 20 to 30% too narrow, by our tests."], "caution": "Some of these results are doubtful; see the notes after them.", "structure": {"cell": {"a": 4.235, "b": 6.757, "c": 6.336, "beta": 95.54}, "sites": [["In", "2e", 0.0451, 0.25, 0.1266], ["Se", "2e", 0.8296, 0.25, 0.637], ["O", "2e", 0.1155, 0.25, 0.4714], ["O", "4f", 0.0421, 0.5722, 0.1787], ["F", "2e", 0.5433, 0.25, 0.1364]], "relaxed_in": "r²SCAN", "starting_structure": "a calculated one, made by putting other elements into a structure from the Materials Project or the Crystallography Open Database and relaxing it with the learned potential PET-OMat"}, "values": {"gap_slope_with_pressure_meV_per_GPa": null, "gap_slope_with_log_volume_eV": null, "least_direct_gap_slope_with_log_volume_eV": null, "hydrostatic_bulk_modulus_GPa": 74.5}, "ground_state": {"method": "r²SCAN", "program": "dft", "energy_above_hull_meV_per_atom": 10, "band_gap_eV": 3.54, "magnetic_order": "none"}, "notes_on_the_results": {"notes": ["With 2% less and more volume (steps of 0.02 in ln V), and the shape and atoms relaxed, the pressure changes by +1.46 and −1.52 GPa, which is a bulk modulus of 74.5 GPa. Each 1% of volume changes a by 0.23%, b by 0.24% and c by 0.42%, and the angles too.", "The r²SCAN gap changes by +83 meV when squeezed and by −104 meV when stretched. Those make no single slope. The squeezed side alone gives a dE/d ln V of −4.17 eV and the stretched side −5.19, and neither counts as a result.", "The least direct gap changes by −147 meV when squeezed and by −84 meV when stretched. Those make no single slope. The squeezed side alone gives a dE/d ln V of 7.35 eV and the stretched side −4.21, and neither counts as a result.", "Its elastic constants didn't settle whether the structure is mechanically stable, and these results are for it with its symmetry kept.", "The remaining notes are on the crystal's structure and ground state.", "The crystal lies 10 meV per atom above another structure of this formula, one from OQMD in space group P-1."]}, "run_times": {"this_property": ["r²SCAN relaxation in a fixed cell, 9 runs (12 atoms, 216 k-points): from 11 s (1 step) to 25 s (6 steps) on 16 vCPUs (AMD EPYC), summing to 2.7 min.", "r²SCAN single point with band energies, 3 runs (12 atoms, bands at 58 k-points): from 13 s (60 k-points) to 14 s (48 k-points) on 4 vCPUs (AMD EPYC), summing to 40 s.", "Together these used 46 vCPU-minutes."]}}